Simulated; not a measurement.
{"formula": "Cu2GeTe4", "space_group": "I-42m", "property": "optical response and colour of a metal", "method": {"name": "r²SCAN+rVV10", "program": "dft", "known_error": "In our tests on 21 metals, its reflectance near 633 nm missed the measured one by 4 percentage points in the median, but by 19 to 28 in copper, TiN and AuAl₂, and in an earlier test by 38 in VN."}, "notes": ["The spectrum is that of independent particles, without local fields or spin–orbit coupling. The free electrons' damping isn't calculated, but taken as 0.1 eV. The transitions between bands are smeared by 0.1 eV, and their lifetimes, which would smooth peaks and dips, are left out.", "A reflectance is a flat surface's at normal incidence, and the colour is that of its mirror reflection in daylight. They and ε are means over polarisations. The film is free-standing and has that mean ε, and the sunlight is AM1.5G. The sphere is far smaller than the wavelength, and a value for a range is a mean over photon energy. The dip is the lowest clear local minimum from 390 to 750 nm, and its place is only rough.", "r²SCAN+rVV10 puts the filled d bands of Cu too high, so any transitions from them begin too low, in a true metal by some tenths of an eV.", "The lowest plasmon is taken as the first energy at which ε₁ rises through zero with an ε₂ under 2, or under 5 if that zero is sharp. The strongest peak of energy loss can lie far higher. Over 8 eV ε₁ often grazes zero, so the plasmon can be many eV wide, and another zero could have counted. Its energy hasn't been tested against measurement."], "structure": {"cell": {"a": 5.877, "c": 11.064}, "sites": [["Cu", "4d", 0, 0.5, 0.25], ["Ge", "2a", 0, 0, 0], ["Te", "8i", 0.2304, 0.2304, 0.3774]], "relaxed_in": "r²SCAN+rVV10", "starting_structure": "a calculated one from the Alexandria database"}, "values": {"unscreened_plasma_energy_of_free_electrons_eV": 3.62, "least_unscreened_plasma_energy_over_polarisations_eV": 3.44, "polarisation_of_plasmon_and_onset": "along c", "lowest_plasmon_eV": 16.41, "interband_onset_eV": null, "reflectance_percent": {"450 nm": 28, "550 nm": 20, "633 nm": 26, "650 nm": 27}, "permittivity_at_633_nm": {"ε1": 1.1, "ε2": 4.6}, "dip_in_reflectance": {"wavelength_nm": 560, "reflectance_percent": 19}, "interband_ε2": {"0.5 eV": 44, "0.75 eV": 26, "1 eV": 13, "1.25 eV": 6.8, "1.5 eV": 5.6, "2 eV": 4.2, "3 eV": 8.0, "5 eV": 10}, "colour_CIELAB": {"L*": 54, "a*": 7, "b*": -11, "C*": 13}, "sunlight_absorbed_by_an_opaque_piece_percent": 55, "daylight_through_a_10_nm_film_percent": 64, "width_of_hyperbolic_range_eV": 0.0, "absorption_of_a_small_sphere_in_water_um2_per_um3": {"400 to 700 nm": 17, "700 to 1350 nm": 17}, "mean_interband_ε2_from_800_to_2500_nm": 17}, "ground_state": {"method": "r²SCAN+rVV10", "program": "dft", "energy_above_hull_meV_per_atom": 51, "magnetic_order": "none"}, "notes_on_the_results": {"notes": ["The free electrons' plasma energy is 3.62 eV (3.4 across c and 4.0 along c). The plasmon is given for light polarised along c, where the crystal conducts best. That polarisation's ε₁ first rises through zero at 1.93 eV, but with an ε₂ of 5.1 that is too damped to count as a plasmon. The lowest zero that is sharp, or has little loss, is the plasmon at 16.41 eV.", "Up to 8 eV, the mean ε₂ of the transitions between bands has local peaks of 8.1 at 3.0 eV and 11 at 4.3 eV. For light polarised along c, the ε₂ of the transitions between bands is already over 1 at 0.3 eV, the lowest energy that is looked at, so no onset is given. A clear window, in which it stays under 1 just above the plasmon, is looked for only where the plasmon lies under 5 eV.", "At 633 nm, depending on the polarisation, it reflects 23% across c and 30% along c, a contrast of 7 points.", "Between 0.5 and 5 eV, a small sphere of it in water absorbs with its most prominent peak at 1.54 eV, where its cross-section for each volume is 26 μm² per μm³ and ε is −2.4 + 5.8i for the polarisation that absorbs most. By 5 eV that cross-section has risen further, to 46. The sphere's plasmon needs ε₁ near −3.5 and a small ε₂.", "From 5.01 eV to 5.73 eV, ε₁ is negative for one polarisation and positive for another, and that is the widest of several such stretches. But to count as hyperbolic it has to be larger in size than ε₂ in both, and no such range is 0.05 eV wide. Within that stretch it comes nearest at 5.24 eV, where ε is −1.4 + 9.1i across c and 0.92 + 5.7i along c."]}, "run_times": {"this_property": ["r²SCAN+rVV10 single point with independent-particle optics (7 atoms, 392 k-points, 196-point k-mesh for the optics, 112 bands, k·p interpolation between the k-points): 81 s on 4 vCPUs (Intel Xeon)."]}}